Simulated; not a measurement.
{"formula": "Mg2HgCdS4", "space_group": "I-42m", "property": "second-order optical susceptibility", "method": {"name": "r²SCAN perturbation theory to third order, for the electrons at low frequency with the ions held", "program": "The DFT code, with our own scripts for the figures over directions", "known_error": "In our tests on 17 crystals with gaps over 1.5 eV in r²SCAN, a main entry was typically 15% from the one measured with infrared light and at worst 3 times it, in NaNO₂, and small entries were far rougher."}, "notes": ["The response has local fields but no excitons, and keeps r²SCAN's own gap, which is about 2.0 eV on its k-mesh, though a mesh can miss the band edges.", "d is half of χ⁽²⁾, in Voigt's notation with x, y and z along a, b and c. Symmetry, and Kleinman's at low frequency, gives the entries that aren't listed, and all change sign in the inverted crystal.", "A powder's d is Kurtz and Perry's root mean square over orientations, which ignores phase matching. The largest d is a size, without its sign.", "A direction in square brackets is a lattice vector's.", "The tests that give the known error had no compound of Hg.", "The values leave out spin–orbit coupling.", "The remaining notes are on the crystal's structure and ground state.", "The gap in r²SCAN is typically 20 to 30% too narrow, by our tests."], "structure": {"cell": {"a": 5.799, "c": 11.475}, "sites": [["Mg", "4d", 0, 0.5, 0.25], ["Hg", "2a", 0, 0, 0], ["Cd", "2b", 0, 0, 0.5], ["S", "8i", 0.2479, 0.2479, 0.3673]], "relaxed_in": "r²SCAN", "starting_structure": "a calculated one from the Alexandria database"}, "values": {"powder_d_pm_per_V": 10.0, "largest_d_with_pump_and_harmonic_polarised_alike_pm_per_V": 13.7, "light_polarised_for_that_d": "along [221]", "d_pm_per_V": {"d14": -11.9}, "refractive_indices_for_light_polarised": {"across c": 2.25, "along c": 2.219}, "miller_ratio_pm_per_V": 0.155}, "ground_state": {"method": "r²SCAN", "program": "dft", "energy_above_hull_meV_per_atom": 27, "magnetic_order": "none"}, "notes_on_the_results": {"notes": ["Miller's ratio is the powder's d over the cube of the mean linear susceptibility. The run bounds its own numerical error at 0.02 pm/V in an entry of d."]}, "run_times": {"this_property": ["r²SCAN DFPT Raman tensors and χ⁽²⁾ with their ground state (8 atoms, 4×4×4 k-mesh, 7×7×7 k-mesh for the density and further k-points of its own for the field's response): 61 s on 16 vCPUs (AMD EPYC)."]}}